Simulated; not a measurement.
{"film": "CoSi", "face": "CoSi(100)", "precursor": "CoCl2", "co_reactants": ["SiH2Cl2"], "about": "A calculated cycle of thermal atomic layer deposition (ALD), in growth on one face of the film itself, so it says nothing of nucleation on another material. Its values are calculated, and use a measurement only where they say so. The precursor and the process may never have been tried, and volatility wasn't calculated. * marks an adsorbed species, (g) a gas and (s) a solid. Formulas show which atoms are joined, and no multiple bonds.", "caveat": "In rev-vdW-DF2's tests of this slab with Cl, CO and an adatom, a finer k-mesh than the energies' moved an energy of adsorption by up to 0.008 eV (0.5%), a wider cell (where the site was the same) by 0.005 eV (0.3%), and more held layers by 0.01 eV (0.7%), where the percentages are of those energies' mean size. The clean slab has no moment in rev-vdW-DF2, but r²SCAN+rVV10 has a magnetic state that is 20 meV an atom lower, which isn't used.", "series": ["Thermal ALD on CoSi(100) with SiH2Cl2, in which the metal's precursor changes", "Thermal ALD on CoSi(100) from CoCl2, in which the co-reactant changes", "Thermal ALD from CoCl2 and SiH2Cl2, in which the film or its face changes"], "conditions": "CoCl2 at 10 Pa for 2 s, then SiH2Cl2 at 100 Pa for 10 s, each followed by 5 s in vacuum. Single CoCl2 units are in equilibrium with larger molecules, which are taken to land as such units with no barrier.", "method": {"slab": "The slab was cut from the crystal at rev-vdW-DF2's lattice (a = 4.419 Å), and is 7.5 Å thick, with its lowest 50% of atoms held and Co and Si outermost. In rev-vdW-DF2 it had the lowest surface energy, by only 1 to 3%, of 29 endings of 6 low-index faces that aren't polar, each in its smallest cell, at chemical potentials midway between those of the film's equilibria with its two neighbouring solids.", "dft": "Plane-wave PAW DFT in our DFT code. Each adsorbed fragment and each step was calculated alone on a slab about 11 to 14 Å wide. Learned potentials proposed poses and paths, and rev-vdW-DF2 gave the structures and the adsorbates' harmonic vibrations. r²SCAN+rVV10, optB88-vdW and RPBE are single points on those. optB88-vdW is close kin to rev-vdW-DF2, so their agreement shows little. RPBE has no dispersion, and can leave a molecule unbound on those structures, which acts as a false barrier to its landing, so its kinetics means little for bulky precursors. r²SCAN+rVV10 would make this slab a magnet, so for states with a moment it ran without spin, and rev-vdW-DF2's change with spin was added. ", "network": "The steps were listed by rule: the loss of each ligand, the scissions of small fragments, chosen transfers of H and of ligands, and the ways to volatile products. A step outside that list may be faster. A metal complex or silane that any of our cycles doses is taken only in the pose in which it lands, even where a step makes it on the face. Some have a form that is lower by 0.2 to about 2 eV, so such a step can be far too slow.", "rates": "Harmonic transition-state theory, on the adsorbates' own modes less a saddle's lowest, with those under 50 cm⁻¹ raised to that, and ideal gases with their full entropy. There's no tunnelling, and equivalent paths count once. Diffusion and a molecule's landing in its adsorbed state are assumed to have no barrier. An atom joins or leaves a solid, with no barrier, as a bare adatom. On a flat face a lone one usually lies well above the solid, so the last ligand may leave more easily at a real step or island. A metal atom can also do so with one of the face's O, as at a kink, and in a further run with one halogen. Either can give etching, which may or may not be real. Where DFT's layers of a compound film's own elements, or of Al or Zn, gather into islands, atoms also pass straight between those and the solids, which can speed etching as well as growth, though a step's values are a lone adatom's. Other atoms first have to leave theirs.", "simulation": "Our own mean-field rate equations, with 15 sites a nm² and nothing fitted to measurements, ran from the clean face for up to 100 cycles. Residues can go on building up for thousands, so even a growth that isn't marked as still changing may later fall, or stop. By-products never return, one with a metal, Si or B but no C or H leaves no faster than its vapour pressure in that functional allows (where it isn't also a reactant, and the calculated solids and 100 Pa of O2 can make it up; RPBE's is often many powers of ten above the others', and can give false etching), and the face keeps its structure. In a cycle, residues stay on top and block the face, and a solid that their chemical potentials favour is only noted. The precursor was also run by itself, on the steps that all its cycles on this face share, and once more with its metal's carbides, nitrides, oxides and phosphides free to grow and one atomic layer of the film within reach. Any carbon of its own can also become graphite, with no barrier, in a third such run, and in no other. In those three its own O, and its N except on a nitride, are crowded as its other fragments are. No other solid has a surface of its own, so the model can miss the growth of an oxide that ends a real window. The cycles ended sooner only where they repeated exactly, or were very slow to integrate. Any others are marked as still changing if their deposit varied by over 5% plus 0.005 atoms a nm² in the last 30, unless they swing. A swing's mean can depend on the time steps. The metal and each calculated compound of the film's two elements can grow, with no barrier to nucleation or to mixing, though a bare metal atom reaches a compound only through its pure solid, and one atomic layer of the earlier film can react in each cycle, or in the whole of a reactant's run by itself. Many windows rest on that depth. Si or B that nothing takes up stays adsorbed, so its dose limits itself by assumption. Bare foreign adatoms that are under 1e-20 a site name no solid, unless the face also holds islands of them, or bare carbon chains.", "crowding": "A fragment's binding weakens as in DFT's layers of it, or of one with the same two or more atoms other than H, and steeply beyond the densest, which a small cell can make too sharp for a large ligand. Any other, and NH3, is raised by the layer's spreading pressure times its van der Waals footprint, and if it's volatile by at most its binding. Any attraction in DFT's layers is left out, unless single atoms gather into islands. A gas with a calculated vapour pressure counts as volatile above 1e-4 Pa, a sharp switch that can itself start or stop the growth. Only this cycle's own layers lend their curves, so another cycle on this face may crowd the same fragment differently. A molecule that may lie on top of the layer takes almost no room, so one that evaporates slowly can pile up past a layer. A metal complex's saddle is raised as its reactants are, and any other by the mean of its two sides. There are no hydrogen bonds between unlike species, so NH3 and H2O are hindered too much. In 5678 of our rev-vdW-DF2 calculations of a fragment or a saddle in a layer of another, made after this rule was chosen, the mean rise was 0.52 eV, and 0.80 eV by this rule, whose mean error was 0.50 eV (77% of the rises' mean size). 40% of those layers were of O, CO, Cl or F, and 75% on pure metals. A full layer can jam, since a step's products need their whole size in it, which can give a false lack of growth. Growth can be very sensitive to those sizes: making one residue 7% smaller cut one cycle's a hundredfold, and giving fragments that differ only in H their own sizes, in place of one, moved some onsets by over 200 K, in several functionals alike. The model also assumes that H crowds only H, that bare metal atoms crowd only each other, that a co-reactant's own O, N, halogen, Si, B, Al or Zn species crowd only each other (but for O beside a halide or oxide precursor), and that all the rest crowd each other. In DFT's layers those groups do crowd each other. The assumption stands in for a real layer's defects and for reactions on top of it, so the groups' amounts can add up to more than a real face holds. One further run has a single group."}, "checks_against_measurements": ["This model missed our pass mark against published processes (70% of each outcome right, and temperatures within 50 K, better than guessing their median and 75% in order). So did an earlier version, whose cases guided its changes. It ran at its own doses, on flat faces, and is fitted to no case, but wasn't built blind to any. Growth counted, self-limited or not, at any temperature that the paper tried, unless one foreign solid stayed favoured. The figures are rev-vdW-DF2's. Its new cases are too few for a pass. Of 6 processes that grew the metal, it grew it in 3, but all of those are just old cases with one more dose. In 6 that grew an oxide or a nitride, it grew no metal, but nothing else either. For 7 precursors, its temperatures of decomposition were a mean 219 K from the published ones (42% of the absolute temperature; +162 K with its sign), or 120 K (23%; +40 K) if their carbon can become graphite, against 85 K for guessing their median. Many of the published ones are only upper bounds, and one is disputed. On the old cases, which are no test of the changes, it grew the metal in 19 of the 24 that did (RPBE in 4, and rev-vdW-DF2 in 2 if every adsorbate crowds every other), and wrongly in 3 of the 11 that didn't. It was off by 78 K (16%; +58 K) in 18 lowest reported temperatures of growth, against 47 K for guessing, and by 267 K (50%; +255 K) in 8 of decomposition, or 126 K (24%; +37 K) with graphite, against 86 K. Temperatures outside 50 to 650 °C count as those ends, and without graphite 9 of the 15 precursors didn't decompose below 650 °C. Most of the processes that grew the metal burn the ligands of Ru, Rh or Ir, and none confirms the model's growth from a chloride, or of a silicide or an aluminide.", "Against the tabulated enthalpies of 26 whole reactions of 12 precursors (halides, carbonyls and RuO₄), for each molecule of precursor, the mean absolute error was 1.57 eV (47% of the mean size) in rev-vdW-DF2, 1.59 (47%) in r²SCAN+rVV10, 1.94 (57%) in optB88-vdW and 1.76 (52%) in RPBE. Every one was too far uphill in every method, so the methods' spread doesn't show this error. VASP repeated three of them in all but RPBE, and was a further 0.05 to 0.36 eV uphill (2% to 13% of the error). In rev-vdW-DF2, 93 differences between them of over 0.3 eV (5.1 on average) were 15% off, and 95% had the right sign. So rev-vdW-DF2 missed our pass mark (0.5 eV and 15%). For 3 that burn two precursors' ligands, the mean absolute error was 5.53 eV (8.9% of the mean size) in rev-vdW-DF2, 4.46 (7.1%) in r²SCAN+rVV10, 5.67 (9.1%) in optB88-vdW and 4.88 (7.8%) in RPBE. So rev-vdW-DF2 missed our pass mark (the same).", "Against 15 barriers of small molecules on Ru, Rh, Ir and NiAl, derived from measurements (three are those of functionals that match molecular beams, one of them RPBE), the mean absolute error was 0.41 eV (46% of the mean size) in rev-vdW-DF2, 0.50 (55%) in r²SCAN+rVV10, 0.35 (39%) in optB88-vdW and 0.16 (18%) in RPBE. On average rev-vdW-DF2 put the 7 from the gas 0.56 eV (77%) too low, the 5 splittings on the surface 0.29 eV (31%) too low and the 3 recombinations 0.28 eV (22%) too high. In rev-vdW-DF2, 29 differences between them of over 0.2 eV (0.87 on average) were 58% off, and 86% had the right sign. So rev-vdW-DF2 missed our pass mark (0.2 eV and 25%, with differences under 50% off and 85% right in sign). RPBE met it. Trends between faces are barely tested. No measured case had a halogen, a precursor or a large ligand, or was on Mo or a silicide.", "Against 9 binding energies of H, O and small molecules on Ru, Rh and Ir, derived from measurements, the mean absolute error was 0.33 eV (29% of the mean size) in rev-vdW-DF2, 0.49 (43%) in r²SCAN+rVV10, 0.33 (29%) in optB88-vdW and 0.29 (25%) in RPBE. In rev-vdW-DF2, all of them were too strong. RPBE's error is mostly that of NH₃ and two alkanes, which it binds too weakly or not at all. In rev-vdW-DF2, 7 differences between them of over 0.2 eV (0.61 on average) were 25% off, and 100% had the right sign. So rev-vdW-DF2 missed our pass mark (0.2 eV and 25%, with differences under 50% off and 85% right in sign). Trends between faces are barely tested. No measured case had a halogen, a precursor or a large ligand, or was on Mo or a compound."], "this_network": {"fragments": 23, "steps": {"with a saddle": 29, "dropped, since a fragment of theirs falls apart by itself": 1}, "layers": 7}, "how_steps_are_given": "Each functional's list is the reaction energy and the barrier (electronic, in eV), and log10 of the rate constant per second at 200, 300 and 400 °C. All are for the bare face, and count from reactants that lie apart, so crowding changes them. A rate is the constant times each reactant's coverage, and a landing's is for one site at its dose's pressure. The bonds and the prefactor are rev-vdW-DF2's, and the prefactor goes with the electronic barrier at 300 °C. The lists of fastest steps rank only scissions, chosen transfers and desorption, and not additions or most other reverse steps, which may be faster.", "cycle": {"simulation": "rev-vdW-DF2's at 250 °C", "outcome": "self-limited growth, off the film's composition; a dose converts or removes nearly all of the main solid within reach, so the amounts may depend on that assumed depth", "its last cycle's balance for each Co atom, to two figures, without traces but with side reactions, which an endless supply of gas can make huge": "0.5 [CoCl2]2(g) + 150 SiH2Cl2(g) → CoSi2(s) + 5 SiHCl3(g) + 150 SiCl2(g) + 150 H2(g) + 0.98 HCl(g)", "route": "One closed route along that cycle's net flows, for one unit of CoSi2. Others run beside it, so its net reaction needn't be the balance.", "net": {"reaction": "1/2 [CoCl2]2(g) + 8 SiH2Cl2(g) → CoSi2(s) + 6 SiHCl3(g) + 5 H2(g)", "electronic energy, and free energy at 200, 300 and 400 °C with each gas at 1 bar, in eV": {"rev-vdW-DF2": [-4.3, -5.12, -5.25, -5.4], "r²SCAN+rVV10": [-3.73, -4.55, -4.68, -4.83], "optB88-vdW": [-3.82, -4.64, -4.77, -4.91], "RPBE": [-3.11, -3.93, -4.06, -4.2]}, "agreement": "The functionals agree on the sign at 300 °C, where they differ by up to 1.19 eV, or 25% of its mean size.", "by_other_methods": {"about": "Enthalpy at 298 K, partly from measurement. The gases and the solid's free atoms are in each method, in Gaussians, with rev-vdW-DF2's vibrations. The atoms condense by their elements' measured enthalpies of sublimation (CRC Handbook, 2000), and a compound forms from its elements in rev-vdW-DF2. It has no spin–orbit coupling, whose lowering of a heavy atom would put deposition further downhill. No rate or simulation uses it. Against the tabulated enthalpies of 12 reductions of gaseous halides and oxides by H₂, the mean absolute error was 0.46 eV (20% of the mean size) in ωB97M-V, 0.55 (23%) in ωB97M(2) and 0.35 (15%) in CCSD(T). So ωB97M-V missed our pass mark (0.5 eV and 15%). On the 26 reactions by which the slabs' methods were checked, the mean absolute error was 0.72 eV (21% of the mean size) in ωB97M-V, 0.85 (25%) in ωB97M(2) and 0.32 (9.4%) in CCSD(T). On the 3 that burn ligands, the mean absolute error was 1.68 eV (2.7% of the mean size) in ωB97M-V, 1.68 (2.7%) in ωB97M(2) and 0.32 (2.1%) in CCSD(T) (on the 1 that gave a value). No scored case had Rh or Ir. The double hybrid ωB97M(2) can break down on Ni and Co complexes: it gives 4.0 eV for Ni(CO)4 → Ni + 4 CO, over twice CCSD(T)'s 1.9. No scored case had Co.", "enthalpy_at_25_°C_eV": {"ωB97M-V": -3.83, "ωB97M(2)": -3.74}}}, "doses": [{"dose": "CoCl2", "sum": "1/2 [CoCl2]2(g) → CoCl2*", "steps": [{"step": "[CoCl2]2(g) → 2 CoCl2*", "times": "1/2", "rev-vdW-DF2": [-6.4, 0.0, 3.7, 3.6, 3.3], "r²SCAN+rVV10": [-5.46, 0.0, 3.7, 3.5, 2.7], "optB88-vdW": [-6.22, 0.0, 3.7, 3.6, 3.1], "RPBE": [-4.17, 0.0, 3.1, 1.4, 0.1]}]}, {"dose": "SiH2Cl2", "sum": "CoCl2* + 8 SiH2Cl2(g) → CoSi2(s) + 6 SiHCl3(g) + 5 H2(g)", "steps": [{"step": "SiH2Cl2(g) → SiH2Cl2*", "times": "8", "rev-vdW-DF2": [-1.66, 0.0, 4.9, 4.9, 4.8], "r²SCAN+rVV10": [-1.88, 0.0, 4.9, 4.9, 4.8], "optB88-vdW": [-1.6, 0.0, 4.9, 4.9, 4.8], "RPBE": [-0.72, 0.0, 4.9, 4.9, 4.8]}, {"step": "SiH2Cl2* → SiHCl2* + H*", "times": "8", "rev-vdW-DF2": [-0.08, 0.3, 10.6, 11.1, 11.4], "r²SCAN+rVV10": [-0.15, 0.34, 10.2, 10.8, 11.2], "optB88-vdW": [0.06, 0.33, 10.3, 10.8, 11.2], "RPBE": [0.02, 0.32, 10.4, 10.9, 11.3], "bonds_at_the_saddle": "Si–H 2.65 Å", "log10_prefactor": 13.7}, {"step": "SiHCl2* → SiHCl* + Cl*", "times": "2", "rev-vdW-DF2": [0.13, 0.19, 10.7, 11.1, 11.3], "r²SCAN+rVV10": [0.16, 0.19, 10.8, 11.1, 11.4], "optB88-vdW": [0.11, 0.2, 10.7, 11.0, 11.3], "RPBE": [0.15, 0.2, 10.7, 11.0, 11.3], "bonds_at_the_saddle": "Si–Cl 2.82 Å", "log10_prefactor": 12.8}, {"step": "SiHCl2* → SiCl2* + H*", "times": "6", "rev-vdW-DF2": [0.27, 0.27, 10.7, 11.2, 11.6], "r²SCAN+rVV10": [0.32, 0.32, 10.1, 10.7, 11.2], "optB88-vdW": [0.25, 0.25, 10.8, 11.3, 11.7], "RPBE": [0.26, 0.26, 10.8, 11.3, 11.7], "bonds_at_the_saddle": "Si–H 2.22 Å", "log10_prefactor": 13.6}, {"step": "CoCl2* → CoCl* + Cl*", "rev-vdW-DF2": [0.65, 6.1, 7.3, 8.1], "r²SCAN+rVV10": [0.59, 0.76, 4.9, 6.3, 7.3], "optB88-vdW": [0.45, 0.64, 6.2, 7.4, 8.2], "RPBE": [0.29, 0.5, 7.6, 8.5, 9.2], "bonds_at_the_saddle": "Co–Cl 3.15 Å", "log10_prefactor": 13.0}, {"step": "SiHCl* → SiCl* + H*", "times": "2", "rev-vdW-DF2": [0.07, 0.26, 10.9, 11.3, 11.6], "r²SCAN+rVV10": [0.17, 0.22, 11.2, 11.6, 11.9], "optB88-vdW": [0.08, 0.28, 10.7, 11.2, 11.5], "RPBE": [0.1, 0.15, 12.0, 12.3, 12.5], "bonds_at_the_saddle": "Si–H 2.40 Å", "log10_prefactor": 13.6}, {"step": "SiCl* → Cl* + Si*", "times": "2", "rev-vdW-DF2": [0.03, 0.09, 11.6, 11.8, 11.9], "r²SCAN+rVV10": [-0.03, 0.1, 11.5, 11.7, 11.8], "optB88-vdW": [0.04, 0.09, 11.7, 11.8, 11.9], "RPBE": [-0.03, 0.09, 11.7, 11.8, 11.9], "bonds_at_the_saddle": "Si–Cl 3.07 Å", "log10_prefactor": 12.6}, {"step": "CoCl* → Co* + Cl*", "rev-vdW-DF2": [0.78, 0.8, 4.3, 5.8, 6.8], "r²SCAN+rVV10": [0.9, 0.92, 3.1, 4.7, 5.9], "optB88-vdW": [0.78, 0.79, 4.4, 5.8, 6.9], "RPBE": [0.73, 0.74, 4.9, 6.3, 7.2], "bonds_at_the_saddle": "Co–Cl 3.19 Å", "log10_prefactor": 12.8}, {"step": "SiCl2* + Cl* → SiCl3*", "times": "6", "rev-vdW-DF2": [-0.05, 0.07, 12.1, 12.2, 12.3], "r²SCAN+rVV10": [0.08, 0.17, 11.0, 11.3, 11.5], "optB88-vdW": [-0.19, 0.0, 13.0, 13.1, 13.1], "RPBE": [-0.22, 0.0, 13.0, 13.1, 13.1], "bonds_at_the_saddle": "Cl–Si 2.69 Å", "log10_prefactor": 12.8}, {"step": "SiCl3* + H* → SiHCl3*", "times": "6", "note": "In DFT further bonds parted beyond its top.", "rev-vdW-DF2": [7.7, 8.7, 9.3], "r²SCAN+rVV10": [0.49, 0.49, 7.4, 8.4, 9.2], "optB88-vdW": [0.45, 0.6, 6.5, 7.6, 8.4], "RPBE": [0.65, 0.68, 5.5, 6.8, 7.7], "bonds_at_the_saddle": "Si–H 2.49 Å", "log10_prefactor": 12.8}, {"step": "SiHCl3* → SiHCl3(g)", "times": "6", "rev-vdW-DF2": [4.6, 6.6, 8.0], "r²SCAN+rVV10": [1.27, 1.27, 3.8, 6.0, 7.5], "optB88-vdW": [1.19, 1.19, 4.6, 6.6, 8.0], "RPBE": [-0.01, 0.0, 13.0, 13.1, 13.1], "log10_prefactor": 17.1}, {"step": "2 H* → H2*", "times": "5", "rev-vdW-DF2": [-0.21, 0.22, 11.6, 12.0, 12.3], "r²SCAN+rVV10": [-0.26, 0.16, 12.2, 12.5, 12.7], "optB88-vdW": [-0.2, 0.26, 11.1, 11.6, 11.9], "RPBE": [-0.21, 0.26, 11.1, 11.6, 11.9], "bonds_at_the_saddle": "H–H 1.97 Å", "log10_prefactor": 13.9}, {"step": "H2* → H2(g)", "times": "5", "rev-vdW-DF2": [0.66, 0.66, 8.5, 9.6, 10.3], "r²SCAN+rVV10": [0.83, 0.83, 6.6, 8.0, 9.0], "optB88-vdW": [0.59, 0.59, 9.2, 10.2, 10.8], "RPBE": [0.44, 0.44, 10.8, 11.5, 11.9], "log10_prefactor": 15.3}, {"step": "Co* → Co(s)", "note": "r²SCAN+rVV10's energy is left out, since the adatom's borrowed change with spin wouldn't cancel against the solid's own. That functional's simulation still uses it.", "reaction_energy_eV": {"rev-vdW-DF2": -1.12, "optB88-vdW": -1.08, "RPBE": -0.96}}, {"step": "1/2 Co(s) + Si* → 1/2 CoSi2(s)", "times": "2", "reaction_energy_eV": {"rev-vdW-DF2": -0.59, "r²SCAN+rVV10": -0.55, "optB88-vdW": -0.58, "RPBE": -0.57}}]}]}, "competing_reactions": {"fastest_steps_of_each_reactant_and_ligand": {"CoCl2*": [{"step": "CoCl2* + Si* → CoCl* + SiCl*", "note": "Its top is the highest of several saddles.", "rev-vdW-DF2": [0.44, 0.44, 8.8, 9.7, 10.3], "r²SCAN+rVV10": [0.62, 0.62, 6.9, 8.1, 9.0], "optB88-vdW": [0.41, 0.41, 9.0, 9.9, 10.5], "RPBE": [0.32, 0.32, 10.1, 10.8, 11.3], "bonds_at_the_saddle": "Co–Cl 3.08 Å, Cl–Si 2.11 Å", "log10_prefactor": 13.5}, {"step": "CoCl2* → CoCl* + Cl*", "values": "as above"}, {"step": "CoCl2* + SiH3* → CoCl* + SiH3Cl*", "rev-vdW-DF2": [0.53, 0.93, 3.3, 5.1, 6.3], "r²SCAN+rVV10": [0.74, 1.13, 3.3, 4.8], "optB88-vdW": [0.41, 0.82, 4.5, 6.1, 7.1], "RPBE": [0.33, 0.75, 5.2, 6.7, 7.6], "bonds_at_the_saddle": "Co–Cl 2.72 Å, Cl–Si 2.81 Å", "log10_prefactor": 13.2}, {"step": "CoCl2* → CoCl2(g)", "rev-vdW-DF2": [3.98, 3.98, -23.7, -16.4, -11.4], "r²SCAN+rVV10": [3.44, 3.44, -17.9, -11.7, -7.4], "optB88-vdW": [3.85, 3.85, -22.3, -15.3, -10.5], "RPBE": [2.61, 2.61, -9.1, -4.4, -1.1], "log10_prefactor": 18.5}], "SiH2Cl2*": [{"step": "SiH2Cl2* → SiHCl2* + H*", "values": "as above"}, {"step": "SiH2Cl2* → SiH2Cl* + Cl*", "rev-vdW-DF2": [-0.2, 0.42, 8.5, 9.3, 9.9], "r²SCAN+rVV10": [-0.28, 8.1, 9.0, 9.6], "optB88-vdW": [-0.08, 0.41, 8.7, 9.4, 10.0], "RPBE": [-0.05, 0.38, 9.0, 9.7, 10.2], "bonds_at_the_saddle": "Si–Cl 2.92 Å", "log10_prefactor": 13.0}, {"step": "SiH2Cl2* → SiH2Cl2(g)", "rev-vdW-DF2": [1.66, 1.66, -0.3, 2.7, 4.7], "r²SCAN+rVV10": [1.88, 1.88, -2.5, 0.8, 3.2], "optB88-vdW": [1.6, 1.6, 0.4, 3.2, 5.2], "RPBE": [0.72, 0.72, 9.8, 11.0, 11.8], "log10_prefactor": 17.3}]}, "the_precursor_alone": {"about": "One dose and purge of the precursor on the clean face at 400 °C, in rev-vdW-DF2's simulation.", "gases_given_off_less_taken_up_per_nm2": {"[CoCl2]2(g)": -6.5, "SiCl4(g)": 6.0, "CoCl2(g)": -5.8, "Cl2(g)": 1.6, "SiCl2(g)": 1.5}, "left_on_each_nm2": {"CoCl2*": 3.7, "Co*": 0.12, "Cl*": 0.12}, "doubt": "For its gases to leave at 400 °C, the model's crowding has to weaken their binding: Cl2's by at least 1.8 eV. On a real face they may stay, or react in another way.", "one_of_its_routes": "[CoCl2]2(g) → 2 CoCl2*", "steps": [{"step": "[CoCl2]2(g) → 2 CoCl2*", "values": "as above"}]}, "by_thermodynamics": {"about": "Each reactant's most favourable overall reaction by itself or with the film, whatever its rate, among the calculated solids and this network's gases, by rev-vdW-DF2's free energy at 300 °C.", "CoCl2": {"reaction": "4 CoSi(s) + [CoCl2]2(g) → 3 Co2Si(s) + SiCl4(g)", "electronic energy, and free energy at 200, 300 and 400 °C with each gas at 1 bar, in eV": {"rev-vdW-DF2": [-3.64, -3.27, -3.19, -3.11], "r²SCAN+rVV10": [-2.62, -2.24, -2.16, -2.09], "optB88-vdW": [-3.65, -3.27, -3.19, -3.12], "RPBE": [-2.72, -2.35, -2.27, -2.19]}, "agreement": "The functionals agree on the sign at 300 °C, where they differ by up to 1.03 eV, or 38% of its mean size."}, "SiH2Cl2": {"reaction": "1/2 CoSi(s) + SiH2Cl2(g) → 1/2 CoSi2(s) + 1/2 SiCl4(g) + H2(g)", "electronic energy, and free energy at 200, 300 and 400 °C with each gas at 1 bar, in eV": {"rev-vdW-DF2": [-0.19, -0.37, -0.4, -0.44], "r²SCAN+rVV10": [-0.21, -0.4, -0.43], "optB88-vdW": [-0.14, -0.33, -0.36, -0.39], "RPBE": [-0.03, -0.21, -0.24, -0.27]}}}, "decomposition_in_the_gas": {"method": "Single points in Gaussian bases in our DFT code, on PBE0-D3(BJ) structures, for the single steps that a search with the learned potential OrbMol-v2 found likeliest. Saddles have transition-state theory's rates, and bonds that break without one a ceiling, from rejoining at every collision. The rates are for 10 Pa of the vapour in 100 Pa of N2, and are forward ones alone, so less is lost where the products rejoin. Surfaces, chains and routes of several steps aren't counted, and can be far faster. Against 5 measured rates of silanes' and aluminium alkyls' eliminations at high pressure, the rates were off by a mean factor of 18.1 in ωB97M-V, 19.8 in PBE0-D3(BJ) and 86.0 in r²SCAN-D4. As free-energy barriers, in ωB97M-V, 8 differences between them of over 0.2 eV (0.68 on average) were 29% off, and 100% had the right sign. So ωB97M-V missed our pass mark (tenfold, with differences under 50% off and 85% right in sign). No transition metal's rate was checked, nor the slowing at low pressure. These rates aren't in the simulation.", "CoCl2": {"fastest_at_400_°C": "CoCl2 → CoCl + Cl", "doubts": ["The splitting of Co2Cl4 isn't counted as decomposition. In ωB97M-V, under 0.1% of the formula units in 10 Pa are single CoCl2 at 100 °C, and 99.2% at 400 °C. The total lacks their reactions with each other, and the oligomers' own channels."], "log10 of a ceiling on the calculated channels' forward rate per second at 200, 300 and 400 °C": {"ωB97M-V": [-34.8, -26.1, -20.5], "PBE0-D3(BJ)": [-35.9, -26.8, -21.1], "r²SCAN-D4": [-36.8, -27.6, -21.7], "ωB97M(2)": [-34.3, -25.6, -20.1], "CCSD(T)": [-36.7, -27.6, -21.9]}}, "SiH2Cl2": {"fastest_at_400_°C": "SiH2Cl2 → SiHCl + HCl", "log10 of the calculated channels' forward rate per second at 200, 300 and 400 °C": {"ωB97M-V": [-18.9, -13.3, -9.4], "PBE0-D3(BJ)": [-17.4, -12.1, -8.4], "r²SCAN-D4": [-18.2, -12.7, -8.9], "ωB97M(2)": [-19.7, -14.0, -10.0], "CCSD(T)": [-19.3, -13.6, -9.7]}}}}, "simulated_growth": {"about": "Simulated every 25 °C. Growth is the metal's atoms a nm² in the last cycle, and counts from 0.15. It's unlimited, as in chemical vapour deposition, if it's over 30 or if a dose of the precursor by itself still deposits over a quarter as much after 200 to 1,900 s of it, on the shared steps, which lack any traps or routes that this cycle's add. That deposit may then still be changing, by tenfold or more. What one reactant deposits otherwise is named at about that share, and etching is a net loss of the metal. Such rates assume an endless supply of gas. Self-limited growth needn't be saturated, since the cycle may clear the residues that stop a reactant by itself. A window is where growth is self-limited, the metal's share of the deposit is within 9 at.% of the film's, the precursor doesn't go on depositing with its residues, and no foreign solid is named. One is named only if it's favoured at the end of every dose (in unlimited growth, of the precursor's), among the elements and the incomplete set of compounds, nearly all binary, that were calculated. The face also has to hold over one atom a nm² of each of its foreign elements, even if only in whole ligands, so a solid may be favoured within a window too. Of several, the one that gains most for each of its atoms is named, though another may be more stable. Where the cycles swing, and no solid passes that test in all of them, one that passes it in over half of them is named. Wherever growth passed those tests as self-limited, up to five cycles were also run with the precursor's dose 100 times as long, and likewise with that of any co-reactant with Al or Zn. The precursor's part of a deposit is its metal, and that co-reactant's is all the rest. Unless that part was then under 4.5 atoms a nm², or under 7.5 times the usual growth, whole runs followed with the dose 10 and 100 times as long, and one that swings gives its mean. A rise from one length to the next is steep if each usual dose's length adds over 0.15 atoms a nm², and over a quarter of the usual growth. Growth doesn't count as self-limited where that part passes 45 atoms a nm² (80 for the precursor on a metal, with a co-reactant of Si or B, or with one of Al or Zn where the precursor alone deposits under 0.15) with or after a steep rise, even if it then levels off. Where the hundredfold dose gave under 45, but over 13.5 and over 22.5 times the usual growth, a dose 1,000 times as long was run too, which counts only if its own rise is steep. All those runs start from the clean face, which a longer dose can poison sooner, so a rise can be missed. The amounts are given up to 400 °C, and not for the further runs. All four functionals put every checked deposition from a halide, a carbonyl or RuO4 too far uphill, by about half of its enthalpy's mean size, so a lack of growth, or etching, may be false even where they agree.", "doubt": "For this halide the functionals may err downhill. rev-vdW-DF2's enthalpy of 1/2 [CoCl2]2(g) → Co(s) + Cl2(g) at 25 °C is 0.99 eV, 40% under ωB97M-V's 1.66 (which uses the metal's measured sublimation), and optB88-vdW's is near it. So their growth, above all by the precursor alone, may be false or begin too cold. Any metal from the precursor by itself grows at this compound face's rates, though it would soon cover the face, so such growth may be false. In rev-vdW-DF2 CoCl2's dose is over 10,000 times its vapour pressure at 50 to 225 °C, so it would probably just condense there. The model doesn't let it, so any growth there may be false. In rev-vdW-DF2 at 225 to 400 °C a dose converts or removes nearly all of the main solid in the one layer within reach, so with a deeper reach it might go on.", "rev-vdW-DF2": {"outcomes": {"50 to 125 °C": "no growth of CoSi", "150 to 200 °C": "self-limited growth, off the film's composition", "225 to 325 °C": "self-limited growth, off the film's composition; a dose converts or removes nearly all of the main solid within reach, so the amounts may depend on that assumed depth", "350 to 650 °C": "unlimited growth, off the film's composition; a dose converts or removes nearly all of the main solid within reach, so the amounts may depend on that assumed depth"}, "°C": [100, 150, 200, 250, 300, 350, 400], "Co in a cycle": [0.007, 4.3, 6.2, 13, 32, 40], "Si in a cycle": [0.014, 8.6, 11, 26, 65, 79], "Co from the precursor alone": [0, 0.017, 0, 0.021, 0.18, 2.0], "at_125_°C_where_the_cycles_give_no_growth": {"left_on_each_nm2": {"SiCl*": 6.9, "CoCl2*": 4.2, "Si*": 2.6, "SiCl3*": 0.06}, "most_limiting_step": "SiCl2* → SiCl2(g), in the dose and purge of SiH2Cl2. Its barrier on the bare face is 2.42 eV. Made ten times faster both ways, it raises the growth a few cycles later from 0.11 to 0.18, the most of 11 tried that pile up no residue. Over the last 20 of 200 more cycles the mean growth is 0.18 with that haste, and 0.11 without."}}, "r²SCAN+rVV10": {"°C": [100, 150, 200, 250, 300, 350, 400], "Co in a cycle": [0, 0, 4.6, 13], "Si in a cycle": [0, 0, 9.2, 27], "Co from the precursor alone": [0, 0, 0.018, 0, 0.0068, 0], "atoms a nm² in a cycle with longer doses of CoCl2": {"225 °C": {"times as long": [1, 10, 100], "Co": [4.8, 5.1], "Si": [9.6, 10]}}, "where_the_layer_swings_from_cycle_to_cycle_so_that_the_last_ones'_mean_is_given": "225 °C", "at_200_°C_where_the_cycles_give_no_growth": {"left_on_each_nm2": {"Si*": 13, "CoCl2*": 3.8, "SiCl*": 0.39}, "most_limiting_step": "CoCl* → Co* + Cl*, in the dose and purge of CoCl2. Its barrier on the bare face is 0.92 eV. Made ten times faster both ways, it raises the growth a few cycles later from 0.053 to 0.31, the most of 11 tried that pile up no residue. Over the last 20 of 200 more cycles the mean growth is 0.31 with that haste, and 0.053 without. It makes a bare adatom, which real growth may not need."}}, "optB88-vdW": {"outcomes": {"50 to 100 °C": "no growth of CoSi", "125 to 200 °C": "self-limited growth, off the film's composition", "225 to 325 °C": "self-limited growth, off the film's composition; a dose converts or removes nearly all of the main solid within reach, so the amounts may depend on that assumed depth", "350 to 650 °C": "unlimited growth, off the film's composition; a dose converts or removes nearly all of the main solid within reach, so the amounts may depend on that assumed depth"}, "°C": [100, 150, 200, 250, 300, 350, 400], "Co in a cycle": [0.023, 4.7, 8.3, 14, 20, 31, 33], "Si in a cycle": [0.045, 9.5, 15, 27, 39, 62, 65], "Co from the precursor alone": [0, 0.021, 0.009, 0.03, 0.013, 0.12, 0.81], "at_100_°C_where_the_cycles_give_no_growth": {"left_on_each_nm2": {"SiCl*": 5.6, "Si*": 4.6, "CoCl2*": 4.3}, "most_limiting_step": "None was found within a few cycles, but making SiCl2* + Cl* → SiCl3* ten times faster both ways helps later. Over the last 20 of 200 more cycles the mean growth is 0.035 with that haste, and 0.023 without. No other step was followed so long."}}, "RPBE": {"outcomes": {"50 to 75 °C": "self-limited growth, off the film's composition", "100 to 650 °C": "self-limited growth, off the film's composition; a dose converts or removes nearly all of the main solid within reach, so the amounts may depend on that assumed depth"}, "°C": [100, 150, 200, 250, 300, 350, 400], "Co in a cycle": [11, 13, 22, 24, 21, 17], "Si in a cycle": [21, 26, 44, 48, 42, 35], "Co from the precursor alone": [0.011, 0, 0.0069, 0.024, 0, 0, 0], "atoms a nm² in a cycle with longer doses of CoCl2": {"50 °C": {"times as long": [1, 10, 100], "Co": [0.55, 2.8, 5.7], "Si": [1.1, 5.5, 11]}}}, "rev-vdW-DF2, if every adsorbate crowds every other": {"50 to 225 °C": "no growth of CoSi", "250 °C": "self-limited growth, off the film's composition", "275 to 400 °C": "self-limited growth, off the film's composition; a dose converts or removes nearly all of the main solid within reach, so the amounts may depend on that assumed depth", "425 °C": "growth, off the film's composition; a dose converts or removes nearly all of the main solid within reach, so the amounts may depend on that assumed depth; the deposit rises steeply with a longer dose of CoCl2, to several layers", "450 to 650 °C": "unlimited growth, off the film's composition; a dose converts or removes nearly all of the main solid within reach, so the amounts may depend on that assumed depth"}, "rev-vdW-DF2, if a metal atom can join or leave the film with one halogen, as at a kink": {"50 to 75 °C": "no growth of CoSi", "100 to 250 °C": "self-limited growth, off the film's composition; a dose converts or removes nearly all of the main solid within reach, so the amounts may depend on that assumed depth", "275 °C": "unlimited growth, off the film's composition, with solid CoCl2 favoured; a dose converts or removes nearly all of the main solid within reach, so the amounts may depend on that assumed depth", "300 to 650 °C": "unlimited growth, off the film's composition; a dose converts or removes nearly all of the main solid within reach, so the amounts may depend on that assumed depth"}}, "one_simulated_cycle": {"about": "Cycle 5 of rev-vdW-DF2's simulation at 250 °C, on each nm². Only the largest amounts are given.", "doses": [{"dose": "CoCl2", "gases_given_off_less_taken_up": {"[CoCl2]2(g)": -6.7, "SiCl2(g)": 6.2, "SiCl4(g)": 0.1, "CoCl2(g)": 0.071}, "left_after_its_purge": {"CoCl2*": 3.7, "SiCl3*": 3.3}, "change_in_solids": {"CoSi(s)": 13, "CoSi2(s)": -5.0, "Co2Si(s)": 0.75}}, {"dose": "SiH2Cl2", "gases_given_off_less_taken_up": {"SiH2Cl2(g)": -2000, "H2(g)": 2000, "SiCl2(g)": 1900, "SiHCl3(g)": 66, "HCl(g)": 13}, "left_after_its_purge": {"Si*": 13, "Cl*": 3.8}, "change_in_solids": {"CoSi2(s)": 18, "CoSi(s)": -13, "Co2Si(s)": -0.75}}]}, "simulated_window_up_to_400_°C": {"rev-vdW-DF2": "none", "r²SCAN+rVV10": "none", "optB88-vdW": "none", "RPBE": "none", "agreement": "No functional has one.", "rev-vdW-DF2, if every adsorbate crowds every other": "none", "rev-vdW-DF2, if a metal atom can join or leave the film with one halogen, as at a kink": "none", "self-limited growth, without the window's other conditions": {"rev-vdW-DF2": "150 to 325 °C", "r²SCAN+rVV10": "225 to 400 °C", "optB88-vdW": "125 to 325 °C", "RPBE": "50 to 400 °C"}}}